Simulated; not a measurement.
{"material": "amorphous SiO₂/largely crystalline HfO₂ with an oxide layer of 50% P and 50% W", "family": "dipole layers between amorphous silica and largely crystalline hafnia", "design": {"dopant": "W", "codopant": "P", "share": 50}, "added_cations_1e14_per_cm2": {"P": 3.63, "W": 3.63}, "method": "Learned potentials made this structure. NEP89 quenched the two films, and PET-MAD relaxed them, and then, with every mass set to 25 u, melted the middle of the stack at 5000 K, held it at 3200 K for 4.5 ps, cooled it to 1400 K in 9 ps and then to 100 K, and relaxed it. r²SCAN at 500 eV (PAW, Γ point, dipole correction) then relaxed it for up to 12 steps, towards 0.12 eV/Å. Atoms tagged 0 stayed where the potentials put them, and those tagged 2 moved as one body. The undoped stacks' and crystalline oxides' values were calculated beforehand in the DFT code, with the same PAW files. A threshold shift is the vacuum step of a blank, which is the same stack with a layer of HfO₂, less this stack's. In trials with P alone, no chain of bonds joined the silica to the hafnia in 3 of 16 cells. The shift of such a cell is that of two separate faces with the oxide between them, and not of a bonded gate stack.", "check_against_measurements": "This method missed its check: for six elements, differences between mean shifts were 0.32 V off, where 0.25 was allowed and predicting no change gives 0.44. That supports a large change's direction, and not its size. The other quantities are unchecked. No measured shift was compared for P. No measured shift was compared for W.", "limits": "There is no silicon channel, gate metal or fixed charge, and the layer was put at the interface by hand. The potentials have no explicit long-range electrostatics. PET-MAD's energies favour large dipoles more than r²SCAN's do, so it probably exaggerates differences between layers. The slab's free faces can set its gap. The melt's height is fixed by an assumed volume for each oxide, which the added thickness mostly repeats.", "note": "This is one small glass. Its step scatters from glass to glass by 0.6 to 1.2 V, depending on the layer, so only the mean of many is a prediction. A state's shares are as the DFT code divides it among the atoms, and another division would give other shares.", "zero_of_the_shifts": "The blank only adds HfO₂ to HfO₂, which should shift nothing, yet its vacuum step lies 0.26 ± 0.05 V from that of the stack with no layer, for an unknown cause. So the zero of these shifts is unsure by about that much, and those from the blank were mostly more negative than the measured ones.", "threshold_shift_of_all_cells_V": {"mean": -0.335, "standard_error": 0.097, "cells": 124, "mean_from_the_stack_with_no_layer": -0.058}, "r2SCAN": {"vacuum_step_hafnia_less_silica_eV": -0.927, "slab_gap_eV": 2.61, "highest_filled_state_shares": {"O": 0.95, "Si": 0.0, "Hf": 0.04, "P": 0.0, "W": 0.0}, "lowest_empty_state_shares": {"O": 0.4, "Si": 0.0, "Hf": 0.07, "P": 0.0, "W": 0.53}, "threshold_shift_V": -0.768, "largest_force_left_eV_per_angstrom": 0.044, "dopants": {"P": {"effective_coordination_number": 3.92, "oxygen_bond_angstrom": 1.535, "share_of_its_oxygens_on_Si": 0.13, "share_of_its_oxygens_on_Hf": 0.6}, "W": {"effective_coordination_number": 4.69, "oxygen_bond_angstrom": 1.853, "share_of_its_oxygens_on_Si": 0.0, "share_of_its_oxygens_on_Hf": 0.75}}, "Si_O_Si_bridges": 47, "oxygens_on_one_Si": 2, "O_O_bonds": 0}, "structure_from_the_learned_potentials": {"cell_angstrom": [10.5, 10.5, 31.0], "elements": "O O O O O Si Si O O O O O O O Si O O Si O O O Si Si Si Si O O Si O O O Si O Si O O O O O O O Si O O O Si O Si O O Si Si O O Si O Si O O Si Si O O O Si O Si O O Si O Si O O O O Hf Hf O Hf Hf O O O O O O O O Hf O O Hf Hf O Hf O Hf Hf O O O Hf O Hf Hf O Hf O Hf O O O O Hf O Hf Hf O Hf O Hf O Hf O O O O O O O O O O O O O O O Hf Hf Hf O O O O P O O O O P P O W O O O O W P O O O O O O W O O O O O W", "tags": "000100001100000111100001011101001111100100100110101111101101001110011110211212212211111222212122211111211222112122121222111211122212112221212112111111111111111111111111111111", "positions_angstrom": [[8.595, 2.858, 5.458], [7.49, 2.323, 7.768], [4.572, 2.184, 8.053], [10.454, 7.716, 20.06], [8.938, 7.068, 8.71], [7.246, 3.088, 6.359], [4.482, 1.883, 6.464], [7.182, 4.684, 6.642], [8.168, 2.886, 11.784], [4.738, 0.127, 9.71], [0.291, 10.341, 8.123], [3.583, 8.041, 6.006], [9.866, 8.601, 6.416], [5.073, 6.066, 6.57], [10.054, 2.414, 6.06], [10.115, 4.592, 11.7], [1.777, 6.125, 12.16], [4.754, 1.741, 9.637], [3.59, 2.218, 10.688], [5.875, 2.416, 5.779], [7.478, 7.368, 6.608], [3.532, 6.531, 6.61], [8.811, 2.454, 8.69], [4.39, 8.051, 12.107], [6.568, 6.095, 7.145], [8.836, 3.824, 9.49], [2.27, 9.93, 10.577], [3.141, 2.317, 12.252], [2.935, 6.519, 8.131], [3.365, 5.053, 10.276], [10.207, 0.818, 5.722], [3.209, 9.513, 6.594], [2.846, 3.881, 12.526], [9.949, 8.74, 11.904], [0.697, 9.369, 12.719], [2.091, 1.106, 12.537], [8.998, 1.16, 9.61], [2.65, 5.409, 5.797], [6.499, 6.269, 8.766], [6.104, 2.236, 10.416], [4.184, 0.282, 6.218], [2.167, 3.931, 6.338], [0.925, 5.744, 9.718], [8.343, 9.506, 8.235], [10.048, 2.59, 7.67], [7.686, 6.75, 9.768], [5.595, 4.13, 13.328], [9.527, 10.202, 9.132], [7.845, 5.608, 10.92], [0.786, 3.398, 5.634], [3.169, 5.345, 11.88], [2.099, 10.006, 12.197], [9.919, 9.465, 10.475], [4.204, 8.211, 10.484], [0.464, 5.901, 11.27], [2.064, 4.099, 7.972], [3.58, 9.496, 9.716], [3.302, 9.074, 12.804], [1.741, 9.798, 5.998], [8.687, 4.22, 11.037], [8.673, 8.107, 7.44], [3.147, 9.31, 8.196], [10.062, 7.184, 11.557], [5.84, 8.611, 12.589], [7.191, 9.074, 11.833], [3.262, 2.797, 5.933], [2.335, 5.307, 9.043], [7.301, 8.134, 10.515], [7.223, 0.152, 11.446], [7.033, 1.737, 11.669], [8.555, 8.9, 12.714], [0.245, 10.005, 6.532], [3.914, 2.661, 25.475], [3.948, 5.838, 17.932], [4.888, 1.257, 19.867], [1.472, 2.66, 25.536], [8.685, 0.819, 21.46], [2.622, 4.41, 25.11], [9.122, 7.909, 23.521], [9.347, 3.378, 17.954], [0.033, 6.159, 24.011], [9.163, 9.665, 25.472], [2.594, 2.693, 21.704], [3.797, 3.012, 17.082], [5.259, 4.009, 19.817], [4.952, 9.724, 21.901], [3.093, 9.418, 18.449], [9.162, 2.664, 25.474], [6.721, 2.662, 25.528], [2.621, 0.909, 25.109], [6.402, 0.912, 23.71], [4.744, 6.105, 21.907], [7.868, 4.411, 25.103], [2.556, 4.384, 17.827], [1.472, 9.658, 25.534], [0.035, 2.661, 24.005], [9.124, 0.918, 23.518], [1.059, 2.678, 20.337], [3.635, 0.819, 21.381], [2.336, 4.461, 19.925], [0.119, 5.838, 21.869], [8.008, 6.205, 21.338], [2.621, 7.908, 25.111], [5.117, 2.631, 21.851], [10.474, 9.268, 16.362], [5.283, 6.162, 24.001], [6.397, 4.412, 23.712], [7.868, 7.911, 25.103], [1.129, 6.141, 18.222], [3.939, 4.299, 21.367], [3.874, 0.912, 23.524], [10.188, 9.666, 21.735], [6.721, 6.162, 25.527], [3.914, 9.664, 25.481], [8.578, 8.169, 21.301], [3.873, 7.916, 23.524], [0.905, 9.937, 20.019], [7.871, 0.912, 25.101], [1.15, 0.911, 23.72], [0.037, 9.659, 24.005], [4.096, 7.866, 16.366], [8.746, 4.396, 21.349], [2.395, 6.84, 20.737], [5.284, 2.661, 24.002], [7.534, 2.654, 21.604], [2.537, 9.472, 21.236], [6.648, 6.473, 17.624], [1.148, 4.412, 23.724], [1.474, 6.159, 25.542], [3.917, 6.162, 25.478], [7.637, 9.739, 21.973], [6.722, 9.662, 25.529], [2.159, 9.745, 15.907], [2.165, 1.042, 19.901], [9.119, 4.417, 23.519], [3.87, 4.416, 23.521], [9.163, 6.161, 25.483], [0.511, 9.561, 18.15], [1.15, 7.906, 23.722], [7.514, 10.004, 18.056], [5.283, 9.662, 24.006], [4.018, 8.027, 21.421], [8.986, 1.25, 17.723], [6.399, 7.913, 23.712], [7.38, 0.946, 19.765], [6.519, 1.751, 13.248], [0.441, 5.935, 16.782], [5.642, 2.717, 15.42], [6.087, 2.25, 17.844], [9.901, 0.554, 15.466], [8.088, 8.843, 19.523], [8.74, 1.311, 16.143], [5.041, 2.173, 16.775], [0.332, 7.238, 16.039], [6.268, 2.467, 20.111], [10.177, 1.092, 20.06], [5.092, 7.618, 19.732], [8.654, 8.962, 16.859], [0.867, 3.101, 18.211], [3.657, 9.577, 16.835], [5.495, 2.767, 13.839], [7.395, 0.653, 15.985], [4.243, 6.455, 12.415], [4.172, 1.992, 13.505], [10.211, 2.816, 21.879], [10.174, 4.572, 19.83], [5.686, 9.171, 17.652], [5.176, 7.232, 17.973], [9.626, 5.22, 17.038], [4.512, 0.759, 16.435], [1.514, 5.004, 16.179], [8.859, 2.846, 15.977], [7.898, 3.57, 19.383], [0.828, 6.177, 20.233]]}, "structure_after_r2SCAN": {"cell_angstrom": [10.5, 10.5, 31.0], "elements": "O O O O O Si Si O O O O O O O Si O O Si O O O Si Si Si Si O O Si O O O Si O Si O O O O O O O Si O O O Si O Si O O Si Si O O Si O Si O O Si Si O O O Si O Si O O Si O Si O O O O Hf Hf O Hf Hf O O O O O O O O Hf O O Hf Hf O Hf O Hf Hf O O O Hf O Hf Hf O Hf O Hf O O O O Hf O Hf Hf O Hf O Hf O Hf O O O O O O O O O O O O O O O Hf Hf Hf O O O O P O O O O P P O W O O O O W P O O O O O O W O O O O O W", "tags": "000100001100000111100001011101001111100100100110101111101101001110011110211212212211111222212122211111211222112122121222111211122212112221212112111111111111111111111111111111", "positions_angstrom": [[8.595, 2.858, 5.458], [7.49, 2.323, 7.768], [4.572, 2.184, 8.053], [10.672, 7.758, 19.564], [8.938, 7.068, 8.71], [7.246, 3.088, 6.359], [4.482, 1.883, 6.464], [7.182, 4.684, 6.642], [8.21, 2.846, 11.726], [4.719, 0.117, 9.73], [0.291, 10.341, 8.123], [3.583, 8.041, 6.006], [9.866, 8.601, 6.416], [5.073, 6.066, 6.57], [10.054, 2.414, 6.06], [10.134, 4.589, 11.69], [1.791, 6.15, 12.142], [4.75, 1.728, 9.618], [3.581, 2.23, 10.645], [5.875, 2.416, 5.779], [7.478, 7.368, 6.608], [3.532, 6.531, 6.61], [8.811, 2.454, 8.69], [4.395, 8.041, 12.1], [6.568, 6.095, 7.145], [8.851, 3.833, 9.473], [2.245, 9.885, 10.571], [3.081, 2.323, 12.188], [2.935, 6.519, 8.131], [3.37, 5.058, 10.27], [10.207, 0.818, 5.722], [3.209, 9.513, 6.594], [2.755, 3.875, 12.482], [9.95, 8.732, 11.898], [0.698, 9.341, 12.752], [2.055, 1.097, 12.49], [9.001, 1.162, 9.609], [2.65, 5.409, 5.797], [6.499, 6.269, 8.766], [6.135, 2.211, 10.327], [4.184, 0.282, 6.218], [2.167, 3.931, 6.338], [0.926, 5.744, 9.712], [8.343, 9.506, 8.235], [10.048, 2.59, 7.67], [7.691, 6.734, 9.765], [5.548, 4.086, 12.856], [9.527, 10.202, 9.132], [7.861, 5.595, 10.914], [0.786, 3.398, 5.634], [3.174, 5.341, 11.876], [2.095, 9.992, 12.189], [9.931, 9.484, 10.484], [4.206, 8.192, 10.478], [0.476, 5.903, 11.266], [2.064, 4.099, 7.972], [3.571, 9.477, 9.719], [3.315, 9.082, 12.783], [1.741, 9.798, 5.998], [8.71, 4.213, 11.025], [8.673, 8.107, 7.44], [3.147, 9.31, 8.196], [10.068, 7.186, 11.532], [5.841, 8.617, 12.581], [7.198, 9.056, 11.824], [3.262, 2.797, 5.933], [2.335, 5.307, 9.043], [7.306, 8.108, 10.518], [7.256, 0.112, 11.366], [7.078, 1.7, 11.553], [8.559, 8.889, 12.71], [0.245, 10.005, 6.532], [3.966, 2.674, 24.952], [4.064, 5.884, 17.347], [4.954, 1.311, 19.342], [1.525, 2.674, 25.013], [8.739, 0.808, 20.927], [2.674, 4.423, 24.587], [9.174, 7.923, 22.998], [9.441, 3.521, 17.445], [0.086, 6.172, 23.488], [9.215, 9.678, 24.948], [2.669, 2.716, 21.141], [3.853, 2.977, 16.773], [5.373, 4.086, 19.344], [5.015, 9.746, 21.367], [3.331, 9.363, 17.897], [9.214, 2.677, 24.951], [6.773, 2.675, 25.005], [2.673, 0.923, 24.586], [6.454, 0.925, 23.187], [4.875, 6.117, 21.4], [7.92, 4.424, 24.58], [2.635, 4.451, 17.306], [1.525, 9.671, 25.011], [0.088, 2.675, 23.482], [9.177, 0.931, 22.995], [1.139, 2.666, 19.796], [3.702, 0.823, 20.841], [2.415, 4.487, 19.374], [0.204, 5.847, 21.351], [8.131, 6.242, 20.79], [2.673, 7.922, 24.588], [5.172, 2.654, 21.338], [10.682, 9.398, 15.781], [5.336, 6.175, 23.478], [6.45, 4.425, 23.188], [7.921, 7.924, 24.58], [1.257, 6.225, 17.71], [4.01, 4.352, 20.848], [3.926, 0.925, 23.001], [10.268, 9.674, 21.262], [6.774, 6.176, 25.004], [3.967, 9.677, 24.958], [8.706, 8.2, 20.816], [3.925, 7.929, 23.001], [0.954, 9.925, 19.487], [7.923, 0.925, 24.578], [1.202, 0.924, 23.197], [0.089, 9.672, 23.482], [4.361, 7.93, 15.775], [8.834, 4.419, 20.822], [2.54, 6.74, 20.336], [5.336, 2.675, 23.479], [7.593, 2.668, 21.122], [2.625, 9.438, 20.646], [6.799, 6.433, 17.16], [1.2, 4.426, 23.201], [1.527, 6.172, 25.019], [3.969, 6.175, 24.955], [7.688, 9.722, 21.448], [6.774, 9.676, 25.006], [2.4, 9.875, 15.402], [2.236, 1.023, 19.374], [9.171, 4.431, 22.996], [3.923, 4.429, 22.998], [9.215, 6.174, 24.96], [0.728, 9.637, 17.57], [1.202, 7.919, 23.199], [7.722, 10.068, 17.533], [5.335, 9.676, 23.482], [4.122, 8.032, 20.895], [9.14, 1.387, 17.231], [6.452, 7.926, 23.189], [7.446, 0.997, 19.244], [6.49, 1.729, 13.092], [0.575, 6.049, 16.261], [5.697, 2.958, 15.116], [6.243, 2.428, 17.443], [10.038, 0.71, 14.959], [8.465, 9.049, 19.033], [8.879, 1.444, 15.661], [5.157, 2.268, 16.432], [0.515, 7.353, 15.514], [6.341, 2.516, 19.634], [10.256, 1.083, 19.562], [5.213, 7.593, 19.209], [8.876, 9.069, 16.315], [0.938, 3.161, 17.673], [3.902, 9.616, 16.303], [5.487, 2.807, 13.561], [7.539, 0.759, 15.533], [4.241, 6.454, 12.427], [4.154, 2.006, 13.4], [10.293, 2.861, 21.336], [10.273, 4.637, 19.288], [5.928, 9.155, 17.174], [5.338, 7.236, 17.446], [9.746, 5.36, 16.507], [4.777, 0.828, 16.055], [1.625, 5.094, 15.651], [8.942, 2.973, 15.467], [8.027, 3.622, 18.93], [0.956, 6.174, 19.736]]}, "run_times": ["melt and quench of 2 cells with the learned potential PET-MAD, 64 runs (174 atoms): 2,220 to 6,675 s each on 4 vCPUs (AMD EPYC, Intel Xeon).", "r²SCAN relaxation, 128 runs (174 atoms): 137 to 687 s each on 16 vCPUs (AMD EPYC, Intel Xeon).", "HSE06 single point, 4 runs (174 atoms): 412 to 804 s each on 16 vCPUs (AMD EPYC, Intel Xeon)."]}